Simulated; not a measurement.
{"formula": "BaLa2O4", "space_group": "Pnma", "property": "core-level binding energy in X-ray photoemission", "of": {"line": "Ba 3d5/2"}, "method": {"name": "HSE06 without the valence electrons' spin–orbit coupling, with a core electron taken out of one atom in a supercell of 84 atoms, and the valence electrons relaxed (ΔSCF)", "program": "dft", "known_error": "In our tests without moments, this calculation in HSE06 put 15 measured lines of elements past Ti too low by 0.4 to 2.8 eV, and in our runs it put the 3d lines of Ba and Cs about 5 eV below estimates that add r²SCAN's shift to the metal's measured line, so only differences between one element's crystals should be set against measurements."}, "notes": ["The hole leaves the supercell charged. The DFT code adds 0.42 eV for its periodic images, with the electrons' permittivity of 4.1 to 4.3 that it gives in r²SCAN.", "Counted from the valence band's top, an energy tells as much of that top as of the atom's charge, and a spectrum that is counted from the Fermi level would lie higher.", "The energies are the calculation's own, with no measured line to set their scale. In the supercell, the DFT code's search for a lower state of the electrons was off. Satellites, vibrations and surfaces are left out.", "The remaining notes are on the crystal's structure and ground state.", "The gap in r²SCAN is typically 20 to 30% too narrow, by our tests."], "caution": "The crystal's structure or ground state is in some doubt; see the notes after the results.", "values": {"binding_energy_from_the_valence_band_top_eV": 773.57, "counted_from": "the valence band's top"}, "structure": {"cell": {"a": 10.715, "b": 3.703, "c": 12.652}, "sites": [["Ba", "4c", 0.2508, 0.25, 0.1456], ["La", "4c", 0.0733, 0.25, 0.8851], ["La", "4c", 0.0844, 0.25, 0.3886], ["O", "4c", 0.0684, 0.25, 0.5778], ["O", "4c", 0.2852, 0.25, 0.8219], ["O", "4c", 0.3726, 0.25, 0.5164], ["O", "4c", 0.4915, 0.25, 0.2837]], "relaxed_in": "r²SCAN", "starting_structure": "a calculated one from the Materials Project"}, "ground_state": {"method": "r²SCAN", "program": "dft", "energy_above_hull_meV_per_atom": 0, "magnetic_order": "none"}, "notes_on_the_results": {"notes": ["The same calculation in plain r²SCAN gives 777.15 eV. Part of that difference is the core's own, and alike in all of the element's crystals.", "The remaining notes are on the crystal's structure and ground state.", "Learned potentials relaxed some other structures of this formula and put them higher, and DFT didn't calculate them, so one may still be lower."]}, "run_times": {"this_property": ["HSE06 single point (28 atoms, 12 k-points): 32 s on 16 vCPUs (AMD EPYC).", "r²SCAN DFPT permittivity and Born charges with their ground state (28 atoms, 20 k-points, further k-points of its own for the field's response): 27 s on 16 vCPUs (AMD EPYC).", "pydefect, image-charge correction: 2 s on 4 vCPUs (Intel Xeon).", "HSE06 ΔSCF core-level binding energy from a ground state and a spin-polarised core-hole run (84 atoms, 4 k-points): 52 min on 32 vCPUs (Intel Xeon).", "r²SCAN single point (28 atoms, 12 k-points): 16 s on 4 vCPUs (AMD EPYC).", "r²SCAN ΔSCF core-level binding energy from a ground state and a spin-polarised core-hole run (84 atoms, 4 k-points): 2.2 min on 16 vCPUs (AMD EPYC).", "Together these used 28 vCPU-hours."]}}